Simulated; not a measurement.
{"formula": "Y2InAlC", "space_group": "P4/mmm", "property": "orbital make-up of the electronic states", "method": {"name": "r²SCAN, with Löwdin's projections of the states", "program": "our DFT code", "known_error": "In our tests on 61 crystals, our DFT code and VASP agreed within 0.05 eV on a centre and 1 point on a share nine times in ten, but another choice of orbitals often changes a share by 10 to 60% of itself, and typically moves a centre by 0.1 eV, or by 0.3 for an early metal's d and 0.7 for a metal's p."}, "notes": ["Our DFT code projects the states on free atoms' orbitals, made orthogonal by Löwdin's method, and our own script averages over energy, so counts and shares are approximate.", "A shell's centre is the mean energy of the middle 80% of its filled states, over all its element's atoms, and its marks are the means around their 10% and 90% points. Its count includes its share of the bonds, so a formally empty shell has one too.", "Energies are from the Fermi level, and states are counted down to −17 eV. A shell may have gaps between its marks, so its centre is a mean and needn't be a level. Weight in a distant band can pull a mark far out, and the centre too.", "Densities of states are of both spins, and are converged to about 5%, except beside narrow peaks and in dips. Those at the Fermi level are averaged over about 0.1 eV, so beside a steep edge they take in its tail.", "The rest of the states lies in shells that aren't named, such as most elements' outer s, or in no orbital, as between the atoms. Most metals' empty p shells aren't projected on, so their neighbours' counts and shares take in part of that weight.", "The d shell of Y is wide enough to take in part of the neighbours' states, so its weight in the filled states and at the Fermi level can be too high.", "These states are calculated without spin–orbit coupling, which would split In 5p."], "structure": {"cell": {"a": 5.058, "c": 3.968}, "sites": [["Y", "2e", 0, 0.5, 0.5], ["In", "1a", 0, 0, 0], ["Al", "1c", 0.5, 0.5, 0], ["C", "1d", 0.5, 0.5, 0.5]], "relaxed_in": "r²SCAN", "starting_structure": "a calculated one from the Alexandria database"}, "values": {"filled_shells": {"Y 4d": {"electrons_per_atom": 2.0, "centre_eV": -2.5, "lower_mark_eV": -7.3, "upper_mark_eV": -0.5}, "In 5s": {"electrons_per_atom": 1.1, "centre_eV": -5.81, "lower_mark_eV": -6.9, "upper_mark_eV": -3.2}, "In 5p": {"electrons_per_atom": 2.4, "centre_eV": -1.79, "lower_mark_eV": -4.4, "upper_mark_eV": -0.7}, "Al 3p": {"electrons_per_atom": 1.8, "centre_eV": null, "lower_mark_eV": null, "upper_mark_eV": -1.4}, "C 2p": {"electrons_per_atom": 3.6, "centre_eV": -3.26, "lower_mark_eV": -6.1, "upper_mark_eV": -1.3}}, "states_at_the_fermi_level_per_eV_per_atom": 0.22, "mean_states_per_eV_per_atom_in_ranges_from_the_fermi_level": {"−1.5 to 0 eV": 0.45, "−0.3 to 0 eV": 0.23, "0 to 0.3 eV": 0.22, "0 to 1.5 eV": 0.51}, "shares_at_the_fermi_level_percent": {"Y 4d": 52, "In 5p": 18, "Al 3p": 11, "C 2p": 7, "In 5s": 1, "the rest": 11}, "states_at_the_fermi_level_per_eV_per_atom_of_its_element": {"Y 4d": 0.28, "In 5s": 0.011, "In 5p": 0.2, "Al 3p": 0.12, "C 2p": 0.081}}, "ground_state": {"method": "r²SCAN", "program": "our DFT code", "energy_above_hull_meV_per_atom": 60, "magnetic_order": "none"}, "notes_on_the_results": {"notes": ["Part of Al 3p lies far down, among the s bands, which pull its lower mark down to −10.9 eV, and can pull its centre too, which comes out at −4.35 eV, so neither is given as a value.", "Within 1.5 eV of the Fermi level the density of states, per eV and atom and averaged over about 0.1 eV, is highest (0.92) at the upper end of that range. Within 1.5 eV of the Fermi level it is lowest (0.20) at +0.05 eV."]}, "run_times": {"this_property": ["Our DFT code, r²SCAN single point with density of states (5 atoms, 441 k-points, 2,873-point k-mesh for the density of states): 18 s on 4 vCPUs (AMD EPYC)."]}}